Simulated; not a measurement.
{"formula": "LaGaSe2", "space_group": "C2", "property": "band gap", "method": {"name": "HSE06, without phonons or spin–orbit coupling, but for the values that name the coupling", "program": "dft", "known_error": "In our tests on 27 semiconductors to which it gave under 1 eV, HSE06 missed the measured gap by 0.2 eV on average."}, "notes": ["HSE06's band edges were sought on its k-mesh, at points where the ground state's bands lie at or near their edges, and where its own levels pointed to a narrower gap. So a place that symmetry doesn't fix is usually taken from those bands, and is only rough.", "Coordinates of k are in the reciprocal axes of the conventional cell."], "caution": "The crystal's structure or ground state is in some doubt; see the notes after the results.", "values": {"band_gap_eV": 0.48, "gap_type": "indirect", "valence_top_at": "near k = (0.39, 0.39, −0.58)", "conduction_bottom_at": "Γ", "least_direct_gap_eV": 1.62, "least_direct_gap_at": "near k = (0.42, 0.41, −0.17)", "band_gap_with_spin_orbit_eV": 0.46}, "structure": {"cell": {"a": 5.97, "b": 5.967, "c": 11.393, "beta": 104.06}, "sites": [["La", "4c", 0.171, 0, 0.3271], ["Ga", "4c", 0.24, 0.8062, 0.8854], ["Se", "4c", 0.1967, 0.2488, 0.8896], ["Se", "4c", 0.1996, 0.5015, 0.3934]], "relaxed_in": "r²SCAN+rVV10", "starting_structure": "a calculated one from the Alexandria database"}, "ground_state": {"method": "r²SCAN+rVV10", "program": "dft", "energy_above_hull_meV_per_atom": 51, "band_gap_eV": 0.35, "magnetic_order": "none"}, "notes_on_the_results": {"notes": ["The gap with spin–orbit coupling is HSE06's, less the 0.02 eV that the coupling takes from the gap in r²SCAN on this structure.", "The remaining notes are on the crystal's structure and ground state.", "Another structure of this formula, one from Alexandria in space group Pm, lies 23 meV per atom below the crystal."]}, "run_times": {"this_property": ["HSE06 single point with band energies (8 atoms, 98 k-points, bands at 6 k-points): 25 s on 16 vCPUs (AMD EPYC).", "r²SCAN single point, 2 runs (8 atoms): 7 s (48 k-points) and 38 s (243 k-points) on 4 vCPUs.", "r²SCAN single point with band energies (8 atoms, 147 k-points, bands at 212 k-points): 18 s on 16 vCPUs (Intel Xeon).", "r²SCAN single point with band energies, 2 runs (8 atoms, 147 k-points): 17 s (bands at 26 k-points) and 44 s (bands at 62 k-points) on 4 vCPUs.", "r²SCAN+SOC single point with band energies (8 atoms, 96 k-points, with a search for the band edges over many further k-points): 55 s on 16 vCPUs (Intel Xeon).", "Together these used 33 vCPU-minutes.", "Of these, the runs added for a study of the band edges with spin–orbit coupling (methods run: r²SCAN, r²SCAN+SOC) used 27 vCPU-minutes.", "A calculation may also rest on runs that weren't added for it."]}}